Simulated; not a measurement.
{"material": "amorphous SiO₂/largely crystalline HfO₂ with an oxide layer of 75% Eu and 25% La", "family": "dipole layers between amorphous silica and largely crystalline hafnia", "design": {"dopant": "Eu", "codopant": "La", "share": 25}, "added_cations_1e14_per_cm2": {"Eu": 5.44, "La": 1.81}, "method": "Learned potentials made this structure. NEP89 quenched the two films, and PET-MAD relaxed them, and then, with every mass set to 25 u, melted the middle of the stack at 5000 K, held it at 3200 K for 4.5 ps, cooled it to 1400 K in 9 ps and then to 100 K, and relaxed it. r²SCAN in VASP at 420 eV (PAW, Γ point, dipole correction) then relaxed it for up to 12 steps, towards 0.12 eV/Å. Atoms tagged 0 stayed where the potentials put them, and those tagged 2 moved as one body. A threshold shift is the vacuum step of a blank, which is the same stack with a layer of HfO₂, less this stack's. The learned potential is poor for open 4f shells, so it melted Y in place of Eu, and only the DFT relaxation tells the two apart. There Eu is trivalent, with its 4f electrons held in the core, so their levels are left out of the gap. Our DFT code has no PAW file of Eu, Gd or Yb with 4f in the core, so VASP calculated these cells. The undoped ones are our DFT code's.", "check_against_measurements": "This method missed its check: for six elements, differences between mean shifts were 0.32 V off, where 0.25 was allowed and predicting no change gives 0.44. That supports a large change's direction, and not its size. The other quantities are unchecked. No measured shift was compared for Eu.", "limits": "There is no silicon channel, gate metal or fixed charge, and the layer was put at the interface by hand. The potentials have no explicit long-range electrostatics. PET-MAD's energies favour large dipoles more than r²SCAN's do, so it probably exaggerates differences between layers. The slab's free faces can set its gap. The melt's height is fixed by an assumed volume for each oxide, which the added thickness mostly repeats.", "note": "This is one small glass. Its step scatters from glass to glass by 0.6 to 1.2 V, depending on the layer, so only the mean of many is a prediction. A state's shares are of its weight inside VASP's PAW spheres, and another division would give other shares.", "zero_of_the_shifts": "The blank only adds HfO₂ to HfO₂, which should shift nothing, yet its vacuum step lies 0.26 ± 0.05 V from that of the stack with no layer, for an unknown cause. So the zero of these shifts is unsure by about that much, and those from the blank were mostly more negative than the measured ones.", "threshold_shift_of_all_cells_V": {"mean": -0.453, "standard_error": 0.068, "cells": 128, "mean_from_the_stack_with_no_layer": -0.188}, "r2SCAN": {"vacuum_step_hafnia_less_silica_eV": -1.56, "slab_gap_eV": 4.004, "highest_filled_state_shares": {"Si": 0.0, "O": 0.89, "Hf": 0.03, "Eu": 0.07, "La": 0.01}, "lowest_empty_state_shares": {"Si": 0.0, "O": 0.14, "Hf": 0.86, "Eu": 0.0, "La": 0.0}, "threshold_shift_V": 0.034, "largest_force_left_eV_per_angstrom": 0.089, "dopants": {"Eu": {"effective_coordination_number": 4.53, "oxygen_bond_angstrom": 2.261, "share_of_its_oxygens_on_Si": 0.41, "share_of_its_oxygens_on_Hf": 0.59}, "La": {"effective_coordination_number": 5.9, "oxygen_bond_angstrom": 2.399, "share_of_its_oxygens_on_Si": 0.27, "share_of_its_oxygens_on_Hf": 0.64}}, "Si_O_Si_bridges": 43, "oxygens_on_one_Si": 10, "O_O_bonds": 0}, "structure_from_the_learned_potentials": {"cell_angstrom": [10.5, 10.5, 30.0], "elements": "Si Si O O Si O Si O Si Si O O O O O O Si O O Si O O Si O O O O O Si O O O O Si O O Si Si O O Si O Si Si O O Si Si O O O O O O Si O O O O O O O Si O O Si O Si Si O O Si O O O Hf Hf O Hf Hf O Hf Hf O O O O O O Hf O O O O O O O O O Hf Hf O O O Hf Hf O O O Hf O O O O Hf O Hf O O Hf Hf O Hf Hf Hf Hf O O O O O Hf O Hf O O O O O Hf O O O Hf O Eu La Eu La O O O Eu Eu O O O O O Eu O Eu O O", "tags": "10101111000111100010000110110000000110011110001110101001110001100001000111221222111212212211122122212112111212222121112212112121112222112121112211111111111111111111", "positions_angstrom": [[5.447, 4.396, 13.976], [3.743, 7.962, 6.502], [2.177, 8.785, 14.178], [6.683, 7.696, 8.397], [9.545, 7.353, 12.474], [1.326, 7.833, 9.845], [5.679, 9.719, 12.343], [2.713, 5.61, 9.56], [7.82, 4.75, 7.555], [2.595, 2.684, 7.831], [5.491, 1.182, 6.668], [10.096, 4.816, 15.682], [5.53, 5.801, 13.16], [4.034, 9.609, 12.405], [6.433, 0.287, 13.23], [7.615, 5.301, 9.073], [2.109, 6.927, 8.811], [10.08, 1.79, 8.668], [6.124, 6.758, 10.803], [6.416, 6.373, 9.281], [4.412, 10.348, 8.63], [3.906, 3.559, 8.151], [4.159, 0.345, 7.094], [1.612, 2.06, 17.038], [6.167, 8.255, 12.977], [9.396, 4.462, 7.392], [2.742, 3.093, 12.238], [5.962, 9.882, 10.746], [6.806, 7.455, 6.785], [1.114, 6.364, 7.679], [6.284, 1.548, 9.165], [2.072, 2.208, 9.268], [2.573, 7.153, 5.65], [4.028, 4.717, 9.272], [5.128, 5.672, 8.619], [8.8, 5.966, 17.791], [10.437, 8.666, 9.76], [6.64, 1.864, 7.599], [7.368, 5.939, 6.53], [4.292, 4.366, 15.094], [1.516, 2.108, 12.703], [8.121, 6.486, 12.464], [1.696, 8.524, 15.722], [9.496, 8.738, 6.857], [3.752, 9.564, 6.202], [1.523, 3.654, 7.158], [3.159, 10.002, 13.707], [0.713, 1.348, 9.777], [4.56, 4.095, 10.655], [0.493, 5.216, 5.462], [0.214, 6.265, 12.764], [6.892, 3.44, 7.322], [0.733, 2.964, 13.843], [9.544, 8.254, 8.418], [1.056, 6.641, 6.087], [9.486, 8.482, 13.587], [0.494, 10.219, 9.78], [0.633, 1.762, 11.363], [3.296, 7.754, 8.066], [2.926, 1.389, 6.941], [8.011, 1.134, 7.202], [2.192, 0.793, 13.4], [4.25, 2.889, 11.669], [10.473, 7.84, 5.905], [5.292, 7.533, 6.169], [9.605, 1.288, 7.174], [10.063, 10.273, 6.792], [5.245, 0.531, 9.862], [0.107, 3.94, 6.454], [7.954, 8.522, 6.315], [10.096, 2.412, 6.065], [6.553, 6.779, 12.351], [2.513, 3.43, 20.239], [0.111, 0.677, 18.814], [1.764, 3.978, 22.721], [8.484, 0.477, 24.103], [7.995, 5.16, 16.018], [4.482, 7.482, 22.528], [3.237, 0.479, 24.112], [5.898, 2.228, 23.002], [6.952, 4.109, 14.519], [0.463, 5.69, 17.426], [4.401, 0.342, 20.377], [9.734, 3.981, 22.517], [2.829, 0.907, 19.258], [9.733, 0.48, 22.521], [4.533, 2.232, 24.479], [5.32, 2.193, 20.808], [4.483, 0.482, 22.525], [0.65, 5.729, 23.003], [5.82, 1.755, 16.259], [8.694, 8.925, 19.721], [6.185, 7.556, 18.947], [9.732, 7.48, 22.518], [1.763, 7.481, 22.722], [7.111, 9.369, 16.857], [9.781, 2.231, 24.477], [7.341, 9.23, 24.526], [7.34, 5.725, 24.532], [6.937, 9.509, 18.824], [5.898, 9.229, 23.005], [4.64, 3.352, 18.36], [0.13, 4.029, 18.672], [2.09, 2.229, 24.538], [4.161, 5.112, 17.109], [9.491, 0.34, 20.368], [3.921, 5.879, 19.155], [2.091, 9.23, 24.537], [3.384, 8.926, 20.126], [3.235, 7.479, 24.114], [7.012, 0.479, 22.711], [4.483, 3.986, 22.527], [1.763, 0.479, 22.724], [0.578, 7.225, 18.732], [0.65, 2.228, 23.006], [5.354, 0.303, 18.608], [7.181, 5.74, 19.068], [0.407, 9.266, 20.9], [9.782, 9.225, 24.477], [8.486, 7.475, 24.104], [1.357, 2.355, 19.021], [7.339, 2.226, 24.526], [4.665, 7.418, 20.297], [9.972, 7.438, 20.422], [0.649, 9.228, 23.006], [9.594, 4.203, 20.441], [7.013, 3.979, 22.712], [10.471, 2.278, 20.778], [8.516, 6.073, 20.526], [4.248, 10.223, 14.878], [7.009, 7.477, 22.719], [3.235, 3.979, 24.113], [9.782, 5.726, 24.474], [8.486, 3.976, 24.102], [0.463, 5.684, 20.945], [6.419, 4.912, 17.351], [4.532, 5.73, 24.489], [5.823, 9.301, 20.828], [2.09, 5.73, 24.533], [4.333, 3.97, 20.267], [2.193, 4.856, 16.944], [7.782, 3.828, 19.607], [4.534, 9.231, 24.483], [5.896, 5.726, 23.01], [4.412, 1.462, 10.931], [6.784, 2.455, 18.11], [1.605, 9.354, 18.64], [8.955, 9.15, 15.452], [3.804, 1.057, 16.783], [4.542, 6.846, 16.376], [2.867, 9.022, 16.753], [1.191, 6.967, 15.785], [10.258, 2.327, 15.852], [1.218, 5.242, 14.25], [7.838, 0.828, 19.376], [8.317, 3.033, 16.573], [5.742, 5.625, 20.855], [5.257, 3.103, 12.943], [7.548, 7.01, 15.397], [5.697, 8.251, 15.485], [0.425, 9.382, 16.284], [7.088, 1.799, 14.616], [9.594, 8.157, 11.027], [8.967, 0.802, 15.041]]}, "structure_after_r2SCAN": {"cell_angstrom": [10.5, 10.5, 30.0], "elements": "Si Si O O Si O Si O Si Si O O O O O O Si O O Si O O Si O O O O O Si O O O O Si O O Si Si O O Si O Si Si O O Si Si O O O O O O Si O O O O O O O Si O O Si O Si Si O O Si O O O Hf Hf O Hf Hf O Hf Hf O O O O O O Hf O O O O O O O O O Hf Hf O O O Hf Hf O O O Hf O O O O Hf O Hf O O Hf Hf O Hf Hf Hf Hf O O O O O Hf O Hf O O O O O Hf O O O Hf O Eu La Eu La O O O Eu Eu O O O O O Eu O Eu O O", "tags": "10101111000111100010000110110000000110011110001110101001110001100001000111221222111212212211122122212112111212222121112212112121112222112121112211111111111111111111", "positions_angstrom": [[5.276, 4.437, 13.936], [3.743, 7.962, 6.502], [2.108, 8.781, 14.128], [6.683, 7.696, 8.397], [9.488, 7.332, 12.452], [1.321, 7.841, 9.836], [5.595, 9.685, 12.316], [2.715, 5.613, 9.566], [7.82, 4.75, 7.555], [2.595, 2.684, 7.831], [5.491, 1.182, 6.668], [9.967, 4.914, 15.626], [5.391, 5.8, 13.07], [3.948, 9.592, 12.354], [6.339, 0.222, 13.245], [7.615, 5.301, 9.073], [2.109, 6.927, 8.811], [10.08, 1.79, 8.668], [6.094, 6.772, 10.784], [6.416, 6.373, 9.281], [4.412, 10.348, 8.63], [3.906, 3.559, 8.151], [4.159, 0.345, 7.094], [1.554, 2.139, 17.038], [6.064, 8.228, 12.949], [9.396, 4.462, 7.392], [2.681, 3.083, 12.187], [5.943, 9.874, 10.736], [6.806, 7.455, 6.785], [1.114, 6.364, 7.679], [6.284, 1.548, 9.165], [2.072, 2.208, 9.268], [2.573, 7.153, 5.65], [4.028, 4.717, 9.272], [5.128, 5.672, 8.619], [8.648, 6.028, 17.721], [10.426, 8.665, 9.77], [6.64, 1.864, 7.599], [7.368, 5.939, 6.53], [4.052, 4.429, 14.984], [1.42, 2.145, 12.648], [8.051, 6.473, 12.461], [1.638, 8.579, 15.684], [9.496, 8.738, 6.857], [3.752, 9.564, 6.202], [1.523, 3.654, 7.158], [3.031, 10.031, 13.614], [0.7, 1.355, 9.771], [4.552, 4.079, 10.648], [0.493, 5.216, 5.462], [0.168, 6.255, 12.721], [6.892, 3.44, 7.322], [0.674, 2.998, 13.808], [9.544, 8.254, 8.418], [1.056, 6.641, 6.087], [9.428, 8.462, 13.563], [0.481, 10.224, 9.802], [0.521, 1.849, 11.316], [3.296, 7.754, 8.066], [2.926, 1.389, 6.941], [8.011, 1.134, 7.202], [2.026, 0.764, 13.26], [4.195, 2.875, 11.646], [10.473, 7.84, 5.905], [5.292, 7.533, 6.169], [9.605, 1.288, 7.174], [10.063, 10.273, 6.792], [5.24, 0.531, 9.858], [0.107, 3.94, 6.454], [7.954, 8.522, 6.315], [10.096, 2.412, 6.065], [6.481, 6.766, 12.339], [2.349, 3.526, 20.166], [-0.054, 0.746, 18.715], [1.557, 4.028, 22.62], [8.277, 0.526, 24.002], [7.865, 5.22, 15.961], [4.276, 7.532, 22.427], [3.03, 0.529, 24.012], [5.691, 2.278, 22.902], [6.767, 4.215, 14.522], [0.316, 5.74, 17.362], [4.238, 0.389, 20.305], [9.528, 4.031, 22.416], [2.647, 0.959, 19.264], [9.527, 0.529, 22.42], [4.326, 2.282, 24.378], [5.139, 2.246, 20.727], [4.276, 0.532, 22.424], [0.444, 5.779, 22.902], [5.662, 1.84, 16.157], [8.546, 8.977, 19.636], [6.02, 7.61, 18.881], [9.525, 7.53, 22.417], [1.556, 7.53, 22.622], [6.968, 9.438, 16.86], [9.574, 2.281, 24.376], [7.134, 9.28, 24.426], [7.134, 5.774, 24.431], [6.779, 9.556, 18.806], [5.691, 9.279, 22.904], [4.466, 3.403, 18.294], [-0.028, 4.074, 18.595], [1.884, 2.279, 24.438], [4.006, 5.147, 17.044], [9.352, 0.389, 20.281], [3.764, 5.927, 19.06], [1.885, 9.279, 24.437], [3.238, 8.974, 20.046], [3.029, 7.529, 24.014], [6.806, 0.528, 22.61], [4.276, 4.036, 22.426], [1.556, 0.529, 22.624], [0.406, 7.29, 18.652], [0.443, 2.278, 22.906], [5.198, 0.358, 18.553], [7.037, 5.812, 18.973], [0.242, 9.319, 20.81], [9.575, 9.275, 24.376], [8.28, 7.525, 24.003], [1.217, 2.412, 18.985], [7.133, 2.276, 24.425], [4.497, 7.46, 20.208], [9.809, 7.497, 20.332], [0.442, 9.278, 22.905], [9.432, 4.269, 20.354], [6.806, 4.029, 22.612], [10.32, 2.329, 20.707], [8.362, 6.14, 20.423], [4.074, 10.363, 14.79], [6.803, 7.526, 22.618], [3.029, 4.028, 24.013], [9.575, 5.776, 24.373], [8.279, 4.026, 24.001], [0.287, 5.741, 20.858], [6.252, 4.986, 17.285], [4.326, 5.779, 24.388], [5.65, 9.342, 20.757], [1.883, 5.779, 24.433], [4.171, 4.03, 20.189], [2.037, 4.904, 16.865], [7.629, 3.921, 19.542], [4.328, 9.281, 24.383], [5.689, 5.776, 22.91], [4.39, 1.448, 10.922], [6.632, 2.487, 18.06], [1.467, 9.413, 18.571], [8.868, 9.178, 15.444], [3.672, 1.106, 16.733], [4.348, 6.848, 16.261], [2.827, 9.052, 16.711], [1.06, 7.052, 15.789], [10.17, 2.384, 15.834], [1.27, 5.287, 14.244], [7.676, 0.86, 19.372], [8.177, 3.127, 16.497], [5.554, 5.684, 20.777], [5.168, 3.094, 12.946], [7.389, 7.056, 15.352], [5.53, 8.347, 15.448], [0.406, 9.507, 16.227], [6.986, 1.876, 14.51], [9.555, 8.137, 11.008], [8.866, 0.842, 15.018]]}, "run_times": ["melt and quench of 2 cells with the learned potential PET-MAD, 64 runs (164 atoms): 1,841 to 7,386 s each on 4 vCPUs (AMD EPYC, Intel Xeon).", "r²SCAN relaxation in VASP, 128 runs (164 atoms): 1,684 to 7,032 s each on 16 vCPUs (AMD EPYC, Intel Xeon).", "HSE06 single point in VASP, 4 runs (164 atoms): 1,469 to 5,395 s each on 16 vCPUs (AMD EPYC, Intel Xeon)."]}